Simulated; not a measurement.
{"formula": "AlI3", "space_group": "P2_1/c", "property": "relaxed structure and ground state", "method": {"name": "vdW-DF3-opt2", "program": "VASP 6.6.1", "in_general": "The crystal is relaxed with density functional theory in VASP, a plane-wave PAW code, using vdW-DF3-opt2, a nonlocal van der Waals functional, with spin. DFT starts from a learned potential's guess (PET-MAD or PET-OMat) where that lies near the starting structure, and from the starting structure too where the guess goes far. A few collinear magnetic orders are tried wherever a moment survives, and the relaxation keeps the starting symmetry unless such an order lowers it. All this is at 0 K, for perfectly ordered crystals, without zero-point energy, spin–orbit coupling or a Hubbard U. VASP gives the energies, forces and stresses, and our own optimiser moves the atoms and the cell, with the stress corrected for the finite cutoff.", "caveats": ["Spin–orbit coupling, which is left out, may narrow this gap. In our tests on 207 iodides, pooled over methods from PBE and r²SCAN to hybrids and G₀W₀, it took 0.2 eV off the gap in the median, and up to 0.5."]}, "values": {"volume_Å3_per_atom": 39.81, "density_g_per_cm3": 4.25, "formation_energy_eV_per_atom": -0.627, "band_gap_eV": 2.85, "least_direct_gap_eV": 2.87, "magnetic_order": "none"}, "structure": {"cell": {"a": 9.517, "b": 5.963, "c": 11.792, "beta": 107.88}, "sites": [["Al", "4e", 0.1969, 0.0012, 0.0488], ["I", "4e", 0.0005, 0.7344, 0.3796], ["I", "4e", 0.3316, 0.2421, 0.4507], ["I", "4e", 0.3331, 0.7548, 0.7135]], "relaxed_in": "vdW-DF3-opt2", "starting_structure": "a measured one from the Crystallography Open Database", "before_relaxation": {"space_group": "P2_1/c", "cell": {"a": 9.591, "b": 6.069, "c": 11.902, "beta": 108.05}, "sites": [["Al", "4e", 0.1947, 0.0019, 0.0485], ["I", "4e", 0.0008, 0.7312, 0.3833], ["I", "4e", 0.3274, 0.2495, 0.4538], ["I", "4e", 0.3295, 0.7448, 0.7094]]}}, "measured": ["Measured at an unlisted temperature: a = 9.591 Å, b = 6.069 Å, c = 11.902 Å and β = 108.05° (Zeitschrift für Kristallographie 219, 88, 2004; COD 8104000). The relaxed volume is 3.3% smaller. In the measured cell, the relaxed fractional coordinates put every atom within 0.08 Å of its measured place."], "notes_on_the_results": {"notes": ["Relaxed AlI₃: space group P2_1/c, 16 atoms in the primitive cell, 39.81 Å³ per atom, 4.25 g/cm³", "Neighbours: Al has 4 I (2 at 2.50, 1 at 2.67 and 1 at 2.68 Å) [AlI₄ tetrahedron, angles 96 to 121°]. I1 has 2 Al at 2.67 and 2.68 Å (84° apart). I2 has 1 Al at 2.50 Å. I3 has 1 Al at 2.50 Å. The shortest Al–Al distance is 3.57 Å.", "The strongest bonds, judged by their lengths, form separate Al₂I₆ groups, and the shortest contact between those is I–I at 4.08 Å.", "Formation energy: −0.627 eV per atom, from fcc Al (space group Fm-3m) and solid I₂ (space group Cmce).", "Magnetism: no moments survive from a start with parallel spins.", "Band gap (vdW-DF3-opt2): 2.85 eV, indirect, from a point near k = (0.35, 0.36, 0.3) to Γ. The least direct gap is 2.87 eV, at Γ. Spin–orbit coupling, which is left out, may narrow this gap. In our tests on 207 iodides, pooled over methods from PBE and r²SCAN to hybrids and G₀W₀, it took 0.2 eV off the gap in the median, and up to 0.5. Here k is in the reciprocal axes of the conventional cell."]}, "run_times": {"this_calculation": ["VASP, vdW-DF3-opt2 single point (16 atoms, 9 k-points, spin-polarised, light settings): 38 s on 32 vCPUs (AMD EPYC).", "The learned potential PET-OMat, finite-difference Hessian to precondition DFT's relaxation, 2 runs (16 atoms): 11 s each on 4 vCPUs (AMD EPYC).", "VASP, vdW-DF3-opt2 relaxation, 2 runs (16 atoms): 4.1 min (36 k-points, 3 steps) and 5.0 min (9 k-points, 7 steps) on 32 vCPUs (AMD EPYC).", "VASP, vdW-DF3-opt2 single point with band energies (16 atoms, 18 k-points, bands at 101 k-points): 3.3 min on 32 vCPUs (AMD EPYC).", "Together these used 7.0 vCPU-hours."]}}